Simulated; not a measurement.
{"formula": "Ti3FePt12", "space_group": "P4/mmm", "property": "orbital make-up of the electronic states", "method": {"name": "r²SCAN, with Löwdin's projections of the states", "program": "our DFT code", "known_error": "In our tests on 61 crystals, our DFT code and VASP agreed within 0.05 eV on a centre and 1 point on a share nine times in ten, but another choice of orbitals often changes a share by 10 to 60% of itself, and typically moves a centre by 0.1 eV, or by 0.3 for an early metal's d and 0.7 for a metal's p."}, "notes": ["Our DFT code projects the states on free atoms' orbitals, made orthogonal by Löwdin's method, and our own script averages over energy, so counts and shares are approximate.", "A shell's centre is the mean energy of the middle 80% of its filled states, over all its element's atoms, and its marks are the means around their 10% and 90% points. Its count includes its share of the bonds, so a formally empty shell has one too.", "Energies are from the Fermi level, and states are counted down to −12 eV, or −17 for Ti 3d. A shell may have gaps between its marks, so its centre is a mean and needn't be a level. Weight in a distant band can pull a mark far out, and the centre too.", "Densities of states are of both spins, and are converged to about 5%, except beside narrow peaks and in dips. Those at the Fermi level are averaged over about 0.1 eV, so beside a steep edge they take in its tail.", "The rest of the states lies in shells that aren't named, such as most elements' outer s, or in no orbital, as between the atoms. Most metals' empty p shells aren't projected on, so their neighbours' counts and shares take in part of that weight.", "These states are calculated without spin–orbit coupling, which would split Pt 5d.", "The remaining notes are on the crystal's structure and ground state.", "r²SCAN can give a metal moments that are too large, or that the real one lacks, and can choose the wrong order."], "structure": {"cell": {"a": 3.911, "c": 15.653}, "sites": [["Ti", "1a", 0, 0, 0], ["Ti", "2g", 0, 0, 0.2543], ["Fe", "1b", 0, 0, 0.5], ["Pt", "1c", 0.5, 0.5, 0], ["Pt", "1d", 0.5, 0.5, 0.5], ["Pt", "2h", 0.5, 0.5, 0.2496], ["Pt", "4i", 0, 0.5, 0.1248], ["Pt", "4i", 0, 0.5, 0.3742]], "relaxed_in": "r²SCAN", "starting_structure": "a calculated one from the Alexandria database"}, "values": {"filled_shells": {"Ti 3d": {"electrons_per_atom": 2.7, "centre_eV": -3.3, "lower_mark_eV": -6.4, "upper_mark_eV": -1.0}, "Fe 3d": {"electrons_per_atom": 6.3, "centre_eV": -4.42, "lower_mark_eV": -6.3, "upper_mark_eV": -1.6}, "Pt 5d": {"electrons_per_atom": 9.0, "centre_eV": -3.93, "lower_mark_eV": -6.4, "upper_mark_eV": -1.4}}, "states_at_the_fermi_level_per_eV_per_atom": 0.34, "mean_states_per_eV_per_atom_in_ranges_from_the_fermi_level": {"−1.5 to 0 eV": 0.65, "−0.3 to 0 eV": 0.48, "0 to 0.3 eV": 0.43, "0 to 1.5 eV": 1.16}, "shares_at_the_fermi_level_percent": {"Pt 5d": 75, "Fe 3d": 10, "Ti 3d": 10, "the rest": 6}, "states_at_the_fermi_level_per_eV_per_atom_of_its_element": {"Ti 3d": 0.18, "Fe 3d": 0.54, "Pt 5d": 0.34}}, "ground_state": {"method": "r²SCAN", "program": "our DFT code", "energy_above_hull_meV_per_atom": 0, "magnetic_order": "antiferromagnetic"}, "notes_on_the_results": {"notes": ["Within 1.5 eV of the Fermi level the density of states, per eV and atom and averaged over about 0.1 eV, is highest (1.82) at +0.80 eV. Within 1.5 eV of the Fermi level it is lowest (0.33) at +0.05 eV."]}, "run_times": {"this_property": ["Our DFT code, r²SCAN single point with density of states (32 atoms, 225 k-points, 1,377-point k-mesh for the density of states, spin-polarised): 3.9 min on 16 vCPUs (AMD EPYC)."]}}